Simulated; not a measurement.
{"formula": "Sr3Fe2MoO9", "space_group": "P-3m1", "property": "magnetic ground state among collinear orders", "method": {"name": "r²SCAN+U (U = 2.5 eV on Fe and 2.7 eV on Mo)", "program": "dft", "known_error": "On oxides and halides with a U in our tests, it told rightly whether a magnet has a net moment or is an antiferromagnet in 158 of 184, missed measured ordered moments by 0.3 μB on average, and gave an order to 10 of 11 that really have none. Its competing phases and elements may have used any of our builds. Put on one zero, their energies agreed within 0.13 meV per atom in nine of ten, but about one magnetic run in fifty ended in another state."}, "notes": ["The moments are spins alone, and a site's is that within a sphere whose radius is about 0.4 of its atom's shortest bond.", "A label such as O2 counts that element's sites, in the structure's order.", "In our tests on oxides, the gap in r²SCAN with a U missed measured ones by 0.5 eV on average, and was about as often too wide as too narrow."], "caution": "Some of these results are doubtful; see the notes after them.", "structure": {"cell": {"a": 5.572, "c": 6.854}, "sites": [["Sr", "1a", 0, 0, 0], ["Sr", "2d", "1/3", "2/3", 0.3196], ["Fe", "2d", "1/3", "2/3", 0.8472], ["Mo", "1b", 0, 0, 0.5], ["O", "3e", 0.5, 0, 0], ["O", "6i", 0.1621, 0.8379, 0.6599]], "relaxed_in": "r²SCAN+U (U = 2.5 eV on Fe and 2.7 eV on Mo)", "starting_structure": "a calculated one from the Alexandria database"}, "values": {"magnetic_order": "antiferromagnetic", "kind_of_order_is_decided_in_this_method": true, "net_moment_μB_per_formula_unit": 0.0, "site_moments_μB": {"Fe": [3.85, -3.85], "O2": [0.05, -0.05]}, "list_of_orders": [{"order": "the ground state's order (spins opposed in all of the Fe–Fe pairs at 3.87 Å and all at 5.71 Å)", "energy_meV_per_magnetic_atom": -237}, {"order": "spins opposed in all of the Fe–Fe pairs at 3.87 Å and none at 5.71 Å", "energy_meV_per_magnetic_atom": -229}, {"order": "spins opposed in 2/3 of the Fe–Fe pairs at 3.87 Å and 1/3 at 5.71 Å", "energy_meV_per_magnetic_atom": -168}, {"order": "spins opposed in 2/3 of the Fe–Fe pairs at 3.87 Å and 2/3 at 5.71 Å", "energy_meV_per_magnetic_atom": -160}, {"order": "parallel spins", "energy_meV_per_magnetic_atom": 0}]}, "ground_state": {"method": "r²SCAN+U", "program": "dft", "energy_above_hull_meV_per_atom": 0}, "notes_on_the_results": {"notes": ["By their coarse meshes of k-points, the list's energies can be several meV off.", "Spins are opposed in all of the Fe–Fe pairs at 3.84 Å. The spins form alternating (001) layers, 2.1 to 4.8 Å apart. The pairs that O bridges at over 140° are Fe–O–Fe at 3.84 Å (180°), all opposed.", "This is the lowest state found from nine collinear starts. The list's distances and energies, per Fe, are from rougher runs with fewer k-points, on the structure relaxed from parallel spins. With the two compared states relaxed and with the full k-points, this state lies 243 meV per Fe below parallel spins. The list leaves out further states, from −94 up."]}}